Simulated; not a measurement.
{"material": "monolayer MoSe₂ on ZrSiTe", "family": "contacts to monolayer semiconductors", "design": {"channel": "MoSe2", "contact": "ZrSiTe", "face": null}, "system": "monolayer MoSe₂ on ZrSiTe", "channel": "MoSe₂", "contact": "ZrSiTe", "contact_structure": "ZrSiS type", "contact_face": "(001)", "method": "One unstrained sheet on a slab of the contact, relaxed in r²SCAN+rVV10 by our DFT code, with 0.1 eV of Gaussian smearing, from a structure that the learned potential PET-MAD had chosen and relaxed. The free sheet's HSE06 band edges, with spin–orbit shifts from r²SCAN in VASP, are placed by the electrostatic potential at the sheet's innermost atoms. The values are the cells' weighted mean.", "check_against_measurements": {"summary": "Against published spectra of 18 monolayers on clean conductors (such as those of Bruix et al.), hole barriers were 0.20 eV off (root mean square, and 0.64 at worst), and the change from one channel to another 0.13 eV off, while three monolayer transistors' electron barriers (Xing et al. and Liu et al.) were 0.16 to 0.63 eV under the calculated ones. The change from one contact to another is much less sure: in those spectra it was 0.23 eV off, no better than predicting no change (0.20), and in devices, mostly of thicker flakes that were calculated as one sheet, it was 0.34 eV off against 0.42, a gain that rests on one laboratory's series, with only 5 of 14 large calculated changes measured at half their size or more. One more measured contact gave no result, as its relaxation didn't settle. A later comparison, with one spectrum each of MoSSe, WSSe, PtTe₂, phosphorene, arsenene and PbI₂ (such as that of Sakano et al.), was worse: their hole barriers were 0.38 eV off (0.73 for phosphorene), and a change of channel 0.41 eV, against 0.73 for predicting none. Beyond those, only the dichalcogenides of Mo and W, PtSe₂, InSe and GaSe were compared. The other properties, the metallic compounds and most of the other contacts weren't.", "properties": {"electron barrier": {"bar": "missed, with an error of 0.23 eV in a change of contact in spectra, against 0.20 for predicting no change, though it met the bar in devices and, over all the spectra, for a change of channel", "least_change_taken_as_resolved": "0.45 eV"}, "hole barrier": {"bar": "missed, with an error of 0.23 eV in a change of contact in spectra, against 0.20 for predicting no change, though it met the bar in devices and, over all the spectra, for a change of channel", "least_change_taken_as_resolved": "0.45 eV"}}, "failed": {"a barrier's change between two contacts, against spectra": "an error in a change of 0.23 eV, against a bar of 0.40 and 0.20 for predicting no change, though it beat that against devices"}}, "limits": "This is an ideal, clean and static contact to an undoped sheet, unlike a metal that is evaporated straight onto one. The free sheet's edges are moved rigidly, which leaves out the contact's screening of the gap and the mixing of their states. Barriers read from transistors can be far lower. Only pure Fe, Co and Ni have spin, and no charge density wave is looked for, though a contact's free top layer can relax into one. The sheet can shift one thin slab's work function by up to about 0.3 eV.", "definitions": "The electron barrier is the sheet's conduction edge less the Fermi level, and the hole barrier the Fermi level less its valence edge. The spacing is between the two facing planes of atoms. The work of separation parts the two without letting either relax.", "free_sheet": {"structure": "2H", "lattice_A": [3.304, 3.304], "ionisation_energy_eV": 5.622, "electron_affinity_eV": 3.817}, "values": {"electron_barrier_eV": 1.135, "hole_barrier_eV": 0.67, "work_function_of_slab_underside_eV": 4.901, "vacuum_level_change_on_adding_sheet_eV": 0.056, "rigid_work_of_separation_J_per_m2": 0.297, "spacing_between_outer_planes_A": 3.558}, "cells": [{"contact_thickness": "1 layer", "contact_strains": [0.0024, -0.0079], "area_A2": 189.04, "weight": 1, "values": {"electron_barrier_eV": 1.135, "hole_barrier_eV": 0.67, "work_function_of_slab_underside_eV": 4.901, "vacuum_level_change_on_adding_sheet_eV": 0.056, "rigid_work_of_separation_J_per_m2": 0.297, "spacing_between_outer_planes_A": 3.558}, "largest_force_eV_per_A": 0.016, "structure_from_learned_potential": {"cell_A": [[-13.215, 0.0, 0.0], [4.955, -14.305, 0.0], [0.0, 0.0, 28.055]], "symbols": ["Mo", "Se", "Se", "Mo", "Se", "Se", "Mo", "Se", "Se", "Mo", "Se", "Se", "Mo", "Se", "Se", "Mo", "Se", "Se", "Mo", "Se", "Se", "Mo", "Se", "Se", "Mo", "Se", "Se", "Mo", "Se", "Se", "Mo", "Se", "Se", "Mo", "Se", "Se", "Mo", "Se", "Se", "Mo", "Se", "Se", "Mo", "Se", "Se", "Mo", "Se", "Se", "Mo", "Se", "Se", "Mo", "Se", "Se", "Mo", "Se", "Se", "Mo", "Se", "Se", "Te", "Te", "Te", "Te", "Te", "Te", "Te", "Te", "Te", "Te", "Te", "Te", "Te", "Te", "Zr", "Zr", "Zr", "Zr", "Zr", "Zr", "Zr", "Zr", "Zr", "Zr", "Zr", "Zr", "Zr", "Zr", "Si", "Si", "Si", "Si", "Si", "Si", "Si", "Si", "Si", "Si", "Si", "Si", "Si", "Si", "Si", "Si", "Si", "Si", "Si", "Si", "Si", "Si", "Si", "Si", "Si", "Si", "Si", "Si", "Zr", "Zr", "Zr", "Zr", "Zr", "Zr", "Zr", "Zr", "Zr", "Zr", "Zr", "Zr", "Zr", "Zr", "Te", "Te", "Te", "Te", "Te", "Te", "Te", "Te", "Te", "Te", "Te", "Te", "Te", "Te"], "positions_A": [[-12.258, -20.696, 19.374], [-12.262, -18.792, 21.032], [-12.251, -18.787, 17.718], [-13.91, -17.835, 19.374], [-13.912, -15.93, 21.031], [-13.907, -15.926, 17.716], [-15.562, -14.974, 19.375], [-15.562, -13.068, 21.03], [-15.563, -13.065, 17.717], [-17.214, -12.113, 19.378], [-17.211, -10.206, 21.032], [-17.218, -10.204, 17.72], [-8.955, -20.692, 19.39], [-8.958, -18.787, 21.047], [-8.945, -18.779, 17.743], [-10.607, -17.833, 19.386], [-10.611, -15.927, 21.043], [-10.593, -15.92, 17.74], [-12.258, -14.973, 19.382], [-12.264, -13.068, 21.039], [-12.244, -13.061, 17.734], [-13.91, -12.113, 19.377], [-13.916, -10.208, 21.036], [-13.897, -10.202, 17.728], [-15.562, -9.252, 19.375], [-15.567, -7.348, 21.034], [-15.552, -7.342, 17.721], [-5.649, -20.696, 19.398], [-5.648, -18.79, 21.053], [-5.651, -18.795, 17.742], [-7.3, -17.833, 19.398], [-7.302, -15.927, 21.055], [-7.304, -15.928, 17.742], [-8.952, -14.97, 19.398], [-8.956, -13.065, 21.055], [-8.956, -13.062, 17.743], [-10.606, -12.108, 19.396], [-10.609, -10.203, 21.053], [-10.606, -10.197, 17.743], [-12.258, -9.247, 19.393], [-12.262, -7.342, 21.05], [-12.254, -7.334, 17.744], [-2.349, -20.698, 19.386], [-2.341, -18.789, 21.038], [-2.356, -18.792, 17.733], [-4.001, -17.838, 19.392], [-3.992, -15.928, 21.042], [-4.008, -15.935, 17.738], [-5.653, -14.978, 19.395], [-5.644, -13.067, 21.045], [-5.658, -13.077, 17.741], [-7.304, -12.117, 19.397], [-7.296, -10.206, 21.047], [-7.306, -10.218, 17.741], [-8.954, -9.255, 19.397], [-8.95, -7.346, 21.05], [-8.956, -7.355, 17.74], [-5.652, -9.253, 19.382], [-5.646, -7.345, 21.034], [-5.657, -7.345, 17.726], [0.004, -0.005, 14.056], [-3.071, -2.052, 14.04], [-1.063, -5.12, 14.037], [0.947, -8.187, 14.042], [2.955, -11.25, 14.048], [-8.136, -1.018, 14.043], [-6.131, -4.086, 14.047], [-4.127, -7.155, 14.052], [-2.124, -10.222, 14.052], [-0.12, -13.29, 14.045], [-11.207, -3.064, 14.057], [-9.203, -6.124, 14.052], [-7.196, -9.187, 14.047], [-5.188, -12.254, 14.042], [-0.528, -2.56, 12.66], [-3.597, -4.605, 12.655], [-1.59, -7.673, 12.657], [0.417, -10.738, 12.658], [2.423, -13.802, 12.659], [-8.67, -3.576, 12.66], [-6.665, -6.64, 12.659], [-4.659, -9.705, 12.658], [-2.653, -12.773, 12.655], [-5.603, -1.536, 12.654], [1.478, -5.624, 12.66], [-9.731, -8.689, 12.66], [-7.725, -11.754, 12.66], [-10.676, -0.512, 12.66], [-12.21, -1.533, 10.533], [-2.062, -3.578, 10.532], [-0.057, -6.643, 10.532], [1.949, -9.709, 10.533], [3.955, -12.774, 10.533], [-7.137, -2.555, 10.531], [-5.131, -5.62, 10.531], [-3.125, -8.686, 10.531], [-1.119, -11.752, 10.531], [-4.068, -0.512, 10.531], [-10.204, -4.598, 10.533], [-8.198, -7.663, 10.533], [-6.192, -10.728, 10.532], [-4.187, -13.794, 10.532], [-1.532, -1.026, 10.529], [-4.601, -3.069, 10.526], [-2.595, -6.135, 10.527], [-0.588, -9.201, 10.528], [1.418, -12.266, 10.529], [-9.675, -2.045, 10.529], [-7.669, -5.11, 10.529], [-5.664, -8.175, 10.528], [-3.658, -11.241, 10.528], [-1.652, -14.307, 10.526], [0.473, -4.09, 10.53], [-10.736, -7.155, 10.53], [-8.73, -10.22, 10.53], [-6.725, -13.286, 10.53], [0.0, 0.0, 8.404], [-3.068, -2.044, 8.404], [-1.062, -5.109, 8.404], [0.944, -8.174, 8.404], [2.95, -11.24, 8.404], [-8.141, -1.022, 8.404], [-6.135, -4.087, 8.404], [-4.13, -7.153, 8.404], [-2.124, -10.218, 8.404], [-0.118, -13.284, 8.404], [-11.209, -3.065, 8.404], [-9.203, -6.131, 8.404], [-7.197, -9.196, 8.404], [-5.192, -12.262, 8.404], [-0.531, -2.554, 7.0], [-3.599, -4.598, 7.0], [-1.593, -7.664, 7.0], [0.413, -10.729, 7.0], [2.419, -13.794, 7.0], [-8.672, -3.576, 7.0], [-6.666, -6.642, 7.0], [-4.66, -9.707, 7.0], [-2.655, -12.773, 7.0], [-5.604, -1.533, 7.0], [1.475, -5.62, 7.0], [-9.734, -8.685, 7.0], [-7.728, -11.751, 7.0], [-10.678, -0.511, 7.0]]}, "structure_after_dft": {"cell_A": [[-13.215, 0.0, 0.0], [4.955, -14.305, 0.0], [0.0, 0.0, 28.055]], "symbols": ["Mo", "Se", "Se", "Mo", "Se", "Se", "Mo", "Se", "Se", "Mo", "Se", "Se", "Mo", "Se", "Se", "Mo", "Se", "Se", "Mo", "Se", "Se", "Mo", "Se", "Se", "Mo", "Se", "Se", "Mo", "Se", "Se", "Mo", "Se", "Se", "Mo", "Se", "Se", "Mo", "Se", "Se", "Mo", "Se", "Se", "Mo", "Se", "Se", "Mo", "Se", "Se", "Mo", "Se", "Se", "Mo", "Se", "Se", "Mo", "Se", "Se", "Mo", "Se", "Se", "Te", "Te", "Te", "Te", "Te", "Te", "Te", "Te", "Te", "Te", "Te", "Te", "Te", "Te", "Zr", "Zr", "Zr", "Zr", "Zr", "Zr", "Zr", "Zr", "Zr", "Zr", "Zr", "Zr", "Zr", "Zr", "Si", "Si", "Si", "Si", "Si", "Si", "Si", "Si", "Si", "Si", "Si", "Si", "Si", "Si", "Si", "Si", "Si", "Si", "Si", "Si", "Si", "Si", "Si", "Si", "Si", "Si", "Si", "Si", "Zr", "Zr", "Zr", "Zr", "Zr", "Zr", "Zr", "Zr", "Zr", "Zr", "Zr", "Zr", "Zr", "Zr", "Te", "Te", "Te", "Te", "Te", "Te", "Te", "Te", "Te", "Te", "Te", "Te", "Te", "Te"], "positions_A": [[-12.255, -20.695, 19.279], [-12.262, -18.791, 20.941], [-12.247, -18.782, 17.621], [-13.908, -17.834, 19.281], [-13.909, -15.928, 20.938], [-13.905, -15.923, 17.618], [-15.56, -14.973, 19.284], [-15.556, -13.065, 20.939], [-15.562, -13.063, 17.62], [-17.212, -12.112, 19.29], [-17.203, -10.203, 20.944], [-17.22, -10.203, 17.626], [-8.952, -20.687, 19.314], [-8.964, -18.783, 20.976], [-8.936, -18.772, 17.668], [-10.603, -17.827, 19.304], [-10.617, -15.925, 20.969], [-10.582, -15.913, 17.659], [-12.253, -14.968, 19.294], [-12.269, -13.066, 20.96], [-12.232, -13.054, 17.647], [-13.905, -12.109, 19.286], [-13.92, -10.208, 20.952], [-13.886, -10.195, 17.636], [-15.557, -9.25, 19.281], [-15.57, -7.347, 20.945], [-15.544, -7.336, 17.626], [-5.645, -20.694, 19.335], [-5.642, -18.784, 20.99], [-5.652, -18.793, 17.672], [-7.297, -17.83, 19.334], [-7.298, -15.922, 20.992], [-7.302, -15.925, 17.673], [-8.95, -14.966, 19.332], [-8.955, -13.059, 20.991], [-8.952, -13.057, 17.674], [-10.603, -12.103, 19.328], [-10.611, -10.198, 20.988], [-10.601, -10.192, 17.674], [-12.256, -9.242, 19.322], [-12.266, -7.337, 20.983], [-12.246, -7.328, 17.673], [-2.345, -20.695, 19.31], [-2.33, -18.784, 20.961], [-2.363, -18.793, 17.648], [-3.997, -17.835, 19.321], [-3.98, -15.922, 20.97], [-4.016, -15.936, 17.658], [-5.648, -14.975, 19.329], [-5.631, -13.06, 20.977], [-5.665, -13.079, 17.666], [-7.299, -12.114, 19.333], [-7.285, -10.2, 20.982], [-7.312, -10.218, 17.67], [-8.949, -9.252, 19.335], [-8.94, -7.339, 20.986], [-8.958, -7.354, 17.672], [-5.649, -9.25, 19.299], [-5.636, -7.341, 20.952], [-5.663, -7.344, 17.635], [0.002, -0.006, 14.106], [-3.073, -2.051, 14.082], [-1.064, -5.122, 14.08], [0.946, -8.19, 14.086], [2.953, -11.253, 14.097], [-8.137, -1.014, 14.091], [-6.131, -4.082, 14.096], [-4.129, -7.15, 14.1], [-2.128, -10.217, 14.098], [-0.124, -13.286, 14.09], [-11.21, -3.062, 14.108], [-9.205, -6.12, 14.102], [-7.198, -9.183, 14.094], [-5.19, -12.25, 14.09], [-0.529, -2.557, 12.72], [-3.6, -4.602, 12.716], [-1.593, -7.67, 12.716], [0.413, -10.735, 12.718], [2.42, -13.798, 12.719], [-8.673, -3.572, 12.721], [-6.668, -6.635, 12.72], [-4.662, -9.7, 12.718], [-2.657, -12.768, 12.717], [-5.606, -1.533, 12.716], [1.477, -5.621, 12.72], [-9.732, -8.686, 12.72], [-7.728, -11.751, 12.721], [-10.678, -0.51, 12.721], [-12.211, -1.533, 10.592], [-2.065, -3.577, 10.59], [-0.058, -6.643, 10.59], [1.948, -9.709, 10.591], [3.953, -12.774, 10.592], [-7.139, -2.554, 10.59], [-5.133, -5.62, 10.589], [-3.127, -8.685, 10.589], [-1.122, -11.751, 10.589], [-4.071, -0.511, 10.589], [-10.206, -4.597, 10.592], [-8.2, -7.662, 10.592], [-6.195, -10.728, 10.591], [-4.189, -13.794, 10.59], [-1.533, -1.023, 10.586], [-4.602, -3.066, 10.583], [-2.596, -6.133, 10.584], [-0.589, -9.199, 10.584], [1.417, -12.264, 10.585], [-9.676, -2.042, 10.586], [-7.67, -5.107, 10.586], [-5.665, -8.172, 10.585], [-3.659, -11.238, 10.584], [-1.653, -14.304, 10.584], [0.473, -4.088, 10.586], [-10.736, -7.153, 10.586], [-8.731, -10.218, 10.586], [-6.726, -13.283, 10.587], [0.0, 0.0, 8.456], [-3.068, -2.044, 8.456], [-1.062, -5.109, 8.456], [0.944, -8.174, 8.456], [2.95, -11.24, 8.456], [-8.141, -1.022, 8.456], [-6.135, -4.087, 8.456], [-4.13, -7.153, 8.456], [-2.124, -10.218, 8.456], [-0.118, -13.284, 8.456], [-11.209, -3.065, 8.456], [-9.203, -6.131, 8.456], [-7.197, -9.196, 8.456], [-5.192, -12.262, 8.456], [-0.531, -2.554, 7.077], [-3.599, -4.598, 7.077], [-1.593, -7.664, 7.077], [0.413, -10.729, 7.077], [2.419, -13.794, 7.077], [-8.672, -3.576, 7.077], [-6.666, -6.642, 7.077], [-4.66, -9.707, 7.077], [-2.655, -12.773, 7.077], [-5.604, -1.533, 7.077], [1.475, -5.62, 7.077], [-9.734, -8.685, 7.077], [-7.728, -11.751, 7.077], [-10.678, -0.511, 7.077]]}}], "run_times": ["starting structure from the learned potential PET-MAD (144 atoms): 26 s on 16 vCPUs (Intel Xeon).", "r²SCAN+rVV10 relaxation in our DFT code (144 atoms): 1,073 s on 60 vCPUs (AMD EPYC).", "r²SCAN+rVV10 single point in our DFT code (144 atoms): 1,719 s on 60 vCPUs (Intel Xeon).", "r²SCAN+rVV10 single points on the whole and its two parts in our DFT code (144 atoms): 221 s on 60 vCPUs (AMD EPYC)."]}